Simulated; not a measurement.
{"formula": "CrRh5Pd2", "space_group": "I4/mmm", "property": "magnetic ordering temperature, exchange couplings and magnons", "method": {"name": "r²SCAN linear response, with a classical Monte Carlo", "program": "The DFT code and UppASD 6.0.2"}, "notes": ["The spins are turned slightly, with all the electrons free to relax, and the energy is mapped on E = −Σ J e·e over pairs of unit vectors, so a positive J favours parallel spins.", "The Curie–Weiss temperature is much rougher than an ordering temperature, and can have the wrong sign where couplings compete.", "A coupling's neighbours are the number of such pairs that an atom of its first site has, on average.", "An element's sites are numbered as they come in the structure.", "The remaining notes are on the crystal's structure and ground state.", "r²SCAN puts the magnetic metals Cr, Fe and Co too low in energy beside many of their compounds, so one that has been made can seem unstable, most of all where that element is among its competing phases.", "r²SCAN can give a metal moments that are too large, or that the real one lacks, and can choose the wrong order."], "caution": "Some of these results are doubtful; see the notes after them.", "structure": {"cell": {"a": 3.804, "c": 15.379}, "sites": [["Cr", "2a", 0, 0, 0], ["Rh", "2b", 0, 0, 0.5], ["Rh", "8g", 0, 0.5, 0.1194], ["Pd", "4e", 0, 0, 0.251]], "relaxed_in": "r²SCAN", "starting_structure": "a calculated one from the Alexandria database"}, "values": {"curie_temperature_K": 660, "mean_field_temperature_K": 772, "curie_weiss_temperature_K": 772, "model_keeps_the_order": true, "magnon_bandwidth_meV": 241, "mean_spins_by_hirshfeld_partitioning_μB": {"Cr": 2.49}, "chief_couplings": [{"pair": "Cr–Cr", "distance_Å": 3.8, "neighbours": 4, "J_meV": 5.9}, {"pair": "Cr–Cr", "distance_Å": 5.38, "neighbours": 4, "J_meV": 26.0}, {"pair": "Cr–Cr", "distance_Å": 7.61, "neighbours": 4, "J_meV": 0.8}, {"pair": "Cr–Cr", "distance_Å": 8.15, "neighbours": 8, "J_meV": 2.1}, {"pair": "Cr–Cr", "distance_Å": 8.51, "neighbours": 8, "J_meV": 1.6}, {"pair": "Cr–Cr", "distance_Å": 9.76, "neighbours": 16, "J_meV": 2.5}]}, "ground_state": {"method": "r²SCAN", "program": "dft", "energy_above_hull_meV_per_atom": 28, "magnetic_order": "ferrimagnetic"}, "notes_on_the_results": {"notes": ["In this calculation it is a metal. The moments on Rh1 (0.27 μB), Rh2 (0.33 μB) and Pd (0.20 μB) count as induced, and not as spins. Induced moments are by Hirshfeld's partitioning. The spins of Cr are given the atoms' own moments, by Hirshfeld's partitioning, since the DFT code's figure for the moment that turns with each is much smaller, or of the other sign. The magnons depend on that choice, and are rough.", "All of one atom's couplings add up to: Cr +200 meV. The model fades them out between 12 and 24 Å, and each sum is of the faded ones, though the chief couplings are given whole.", "In the model this order is stable against every small turn, so no spiral, canting or other order lies lower.", "The magnons are from linear spin-wave theory without anisotropy, and the stiffness D of ħω = Dq² is 6450 meV Å². That is an exchange stiffness A of 11 pJ/m. The stiffness is for the crystal's own net moment, which is 0.19 times the sum of the model's spins. With the two so far apart, neither stiffness is given as a value. The higher magnons would be broadened by the electrons' spin flips.", "The response is on a k-mesh of 1,125 points, with a smearing of 0.1 eV.", "A metal's distant couplings converge slowly. In our test on 142 metals of up to 16 atoms, by the force theorem, a k-mesh 1.5 times as fine, with the couplings faded out by 36 Å, changed the mean-field temperature by a median 1%. It changed those stiffnesses and magnon speeds that we would give as values by a median 3%, and one in ten by over 14%, and it reversed the order's stability against small turns in 9 of the metals."]}, "run_times": {"this_property": ["r²SCAN single point (8 atoms, 147 k-points, spin-polarised, light settings): 7 s on 4 vCPUs (AMD EPYC).", "r²SCAN single point with exchange couplings (8 atoms, 1,125 k-points, spin-polarised): 3.9 min on 8 vCPUs (Intel Xeon).", "UppASD, classical Heisenberg Monte Carlo temperature scan with the model's ground state and spin waves (1 spin and 253 couplings per cell, supercells of some thousands of spins): 4.1 min on 2 vCPUs (Intel Xeon).", "Together these used 40 vCPU-minutes."]}}